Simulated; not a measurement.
{"material": "amorphous SiO₂/largely crystalline HfO₂ with an oxide layer of 75% Mo and 25% Dy", "family": "dipole layers between amorphous silica and largely crystalline hafnia", "design": {"dopant": "Mo", "codopant": "Dy", "share": 25}, "added_cations_1e14_per_cm2": {"Dy": 1.81, "Mo": 5.44}, "method": "Learned potentials made this structure. NEP89 quenched the two films, and PET-MAD relaxed them, and then, with every mass set to 25 u, melted the middle of the stack at 5000 K, held it at 3200 K for 4.5 ps, cooled it to 1400 K in 9 ps and then to 100 K, and relaxed it. r²SCAN in our DFT code at 500 eV (PAW, Γ point, dipole correction) then relaxed it for up to 12 steps, towards 0.12 eV/Å. Atoms tagged 0 stayed where the potentials put them, and those tagged 2 moved as one body. The undoped stacks' and crystalline oxides' values were calculated beforehand in our DFT code, with the same PAW files. A threshold shift is the vacuum step of a blank, which is the same stack with a layer of HfO₂, less this stack's. The learned potential is poor for open 4f shells, so it melted Y in place of Dy, and only the DFT relaxation tells the two apart. There Dy is trivalent, with its 4f electrons held in the core, so their levels are left out of the gap.", "check_against_measurements": "This method missed its check: for six elements, differences between mean shifts were 0.32 V off, where 0.25 was allowed and predicting no change gives 0.44. That supports a large change's direction, and not its size. The other quantities are unchecked. Measured with Dy alone, in other stacks: about −0.25 V from a 1 nm cap, of which an unknown share reached the interface (Van Elshocht et al., Journal of Vacuum Science and Technology B 27, 209, 2009). No measured shift was compared for Mo.", "limits": "There is no silicon channel, gate metal or fixed charge, and the layer was put at the interface by hand. The potentials have no explicit long-range electrostatics. PET-MAD's energies favour large dipoles more than r²SCAN's do, so it probably exaggerates differences between layers. The slab's free faces can set its gap. The melt's height is fixed by an assumed volume for each oxide, which the added thickness mostly repeats.", "note": "This is one small glass. Its step scatters from glass to glass by 0.6 to 1.2 V, depending on the layer, so only the mean of many is a prediction. A state's shares are as our DFT code divides it among the atoms, and another division would give other shares.", "caution": "Some of these results are doubtful; see the notes after them.", "zero_of_the_shifts": "The blank only adds HfO₂ to HfO₂, which should shift nothing, yet its vacuum step lies 0.26 ± 0.05 V from that of the stack with no layer, for an unknown cause. So the zero of these shifts is unsure by about that much, and those from the blank were mostly more negative than the measured ones. This layer's mean shift is negative from the blank and positive from the stack with no layer, so the calculation doesn't show which way it moves a threshold.", "threshold_shift_of_all_cells_V": {"mean": -0.153, "standard_error": 0.077, "cells": 123, "mean_from_the_stack_with_no_layer": 0.105}, "r2SCAN": {"vacuum_step_hafnia_less_silica_eV": -2.016, "slab_gap_eV": 2.422, "highest_filled_state_shares": {"O": 0.94, "Si": 0.03, "Hf": 0.0, "Dy": 0.02, "Mo": 0.0}, "lowest_empty_state_shares": {"O": 0.36, "Si": 0.0, "Hf": 0.03, "Dy": 0.0, "Mo": 0.61}, "threshold_shift_V": 0.647, "largest_force_left_eV_per_angstrom": 0.048, "dopants": {"Dy": {"effective_coordination_number": 5.15, "oxygen_bond_angstrom": 2.249, "share_of_its_oxygens_on_Si": 0.45, "share_of_its_oxygens_on_Hf": 0.18}, "Mo": {"effective_coordination_number": 4.05, "oxygen_bond_angstrom": 1.79, "share_of_its_oxygens_on_Si": 0.08, "share_of_its_oxygens_on_Hf": 0.5}}, "Si_O_Si_bridges": 45, "oxygens_on_one_Si": 6, "O_O_bonds": 0}, "structure_from_the_learned_potentials": {"cell_angstrom": [10.5, 10.5, 30.0], "elements": "O O Si O O O O Si Si O O Si O O O Si O O Si Si Si O O Si O O O Si O O Si Si O O O O O Si Si O O O Si Si O O Si O O Si O O O O O O O O O Si O Si Si O O O O Si Si O O Si Hf O O O Hf Hf O O O Hf O Hf O Hf Hf O O Hf Hf O O O O Hf O O O O Hf Hf O Hf Hf O O O O O O O O O Hf Hf Hf Hf O O O O O Hf O O Hf O O O O Hf O O O Hf Hf O O O Hf O O O O O O O O O Dy O O O O O Dy Mo O Mo Mo Mo O O O O Mo O O O O O Mo", "tags": "10001011101011000110110111110011001110110101000100010101111001010000100011221212111121222222212221121212211211221112122212211111111212221122122111111111111111111111111111111", "positions_angstrom": [[9.606, 1.154, 11.077], [0.514, 7.755, 7.808], [7.578, 5.099, 5.846], [5.448, 2.96, 7.2], [0.31, 9.577, 10.118], [6.96, 9.418, 5.629], [9.407, 8.578, 12.032], [9.347, 2.593, 11.737], [2.63, 0.562, 9.243], [1.35, 4.02, 5.262], [1.348, 7.448, 11.369], [0.034, 3.964, 6.246], [1.244, 1.394, 9.411], [3.649, 8.08, 10.512], [3.249, 5.728, 5.492], [6.077, 6.374, 8.1], [7.47, 6.648, 5.272], [9.979, 6.114, 9.659], [10.365, 0.6, 9.774], [3.808, 7.034, 6.256], [6.423, 2.497, 11.704], [7.884, 2.701, 12.387], [5.039, 7.69, 5.427], [5.907, 0.046, 13.206], [9.541, 3.7, 10.572], [7.849, 9.681, 10.11], [6.621, 1.665, 10.299], [4.98, 4.938, 10.493], [6.71, 7.757, 7.533], [0.316, 5.029, 7.438], [6.661, 0.184, 9.571], [0.506, 8.835, 11.556], [4.504, 6.445, 7.63], [2.979, 3.756, 7.333], [6.059, 10.362, 14.796], [3.054, 0.119, 10.739], [5.838, 4.027, 11.556], [4.164, 3.02, 8.157], [10.033, 5.204, 10.999], [7.393, 10.156, 12.601], [4.05, 3.232, 5.009], [2.048, 6.23, 9.167], [5.555, 2.891, 5.594], [7.844, 8.936, 11.577], [9.461, 0.794, 8.44], [3.743, 1.508, 8.566], [9.966, 0.881, 6.91], [5.353, 9.851, 9.959], [0.534, 10.145, 6.598], [2.902, 4.169, 5.742], [2.411, 9.718, 8.337], [5.971, 5.962, 9.67], [6.595, 4.036, 5.082], [5.582, 1.582, 12.743], [0.008, 2.388, 6.634], [7.005, 7.628, 11.885], [3.709, 5.695, 11.176], [6.609, 6.875, 17.077], [1.294, 4.836, 14.556], [0.559, 6.25, 8.448], [9.084, 4.483, 5.68], [4.194, 9.5, 11.011], [1.488, 8.949, 7.252], [4.404, 3.838, 9.487], [8.576, 0.774, 6.1], [6.12, 1.372, 5.419], [6.996, 5.216, 7.381], [7.029, 0.372, 6.355], [2.648, 6.815, 10.573], [2.605, 8.134, 6.366], [6.599, 0.377, 7.979], [6.583, 7.89, 5.908], [1.849, 1.973, 19.354], [2.78, 9.086, 21.336], [6.434, 5.549, 24.983], [1.514, 0.301, 23.177], [7.004, 1.899, 18.783], [2.626, 9.048, 23.459], [9.207, 5.653, 15.395], [9.291, 3.799, 22.978], [5.319, 4.962, 17.67], [1.663, 5.388, 19.603], [8.289, 0.296, 19.243], [9.189, 3.931, 20.773], [3.991, 2.051, 24.947], [1.665, 9.188, 19.561], [0.039, 0.297, 24.564], [4.044, 0.302, 22.983], [9.24, 2.05, 24.938], [2.628, 2.05, 23.468], [7.875, 5.548, 23.455], [9.238, 5.553, 24.934], [6.435, 9.044, 24.983], [2.929, 1.91, 21.122], [1.182, 2.049, 24.991], [5.29, 0.295, 24.568], [4.042, 3.798, 22.984], [10.385, 8.734, 20.355], [8.813, 5.2, 18.119], [6.761, 3.796, 23.176], [3.999, 7.182, 20.887], [5.289, 7.296, 24.561], [3.019, 3.94, 18.944], [5.289, 3.797, 24.569], [7.877, 2.048, 23.461], [0.486, 3.454, 19.837], [2.713, 5.608, 21.326], [1.512, 3.799, 23.178], [8.031, 5.534, 21.301], [5.156, 8.889, 20.562], [9.289, 7.297, 22.972], [6.762, 0.297, 23.174], [6.063, 5.162, 14.792], [7.766, 7.495, 19.368], [6.84, 8.959, 15.925], [0.037, 3.798, 24.566], [6.805, 9.317, 19.548], [2.625, 5.55, 23.461], [1.181, 5.551, 24.985], [9.293, 0.302, 22.976], [10.308, 1.033, 15.063], [4.04, 7.296, 22.977], [6.434, 2.045, 24.987], [4.126, 0.269, 20.873], [8.596, 2.05, 21.262], [5.359, 2.321, 17.686], [9.432, 0.199, 20.895], [6.307, 9.659, 17.724], [5.432, 6.133, 20.139], [2.556, 7.282, 19.416], [3.389, 6.638, 16.349], [0.036, 7.298, 24.558], [8.061, 9.134, 21.361], [1.508, 7.299, 23.166], [3.992, 9.046, 24.933], [7.875, 9.047, 23.453], [6.833, 5.674, 18.864], [0.828, 7.821, 15.065], [6.759, 7.298, 23.166], [1.183, 9.045, 24.983], [9.106, 7.282, 20.879], [9.241, 9.049, 24.929], [3.99, 5.551, 24.939], [10.425, 5.812, 20.51], [2.849, 3.138, 13.046], [5.885, 0.829, 20.098], [3.086, 9.302, 15.58], [2.658, 2.106, 17.318], [0.763, 0.565, 20.35], [10.233, 3.268, 16.586], [9.936, 9.409, 14.245], [1.003, 9.662, 12.809], [8.154, 8.145, 14.642], [0.969, 5.73, 17.602], [5.419, 7.644, 15.135], [8.057, 1.963, 17.053], [7.689, 6.36, 13.496], [1.376, 3.948, 13.095], [3.027, 0.165, 19.174], [2.162, 8.042, 16.185], [5.233, 6.075, 16.019], [9.991, 4.979, 16.785], [4.754, 9.603, 12.531], [1.111, 4.893, 11.503], [1.331, 8.768, 17.625], [8.85, 9.92, 16.442], [9.6, 1.064, 16.664], [7.443, 3.684, 19.522], [0.322, 1.046, 17.93], [3.882, 4.144, 15.839], [9.231, 5.666, 12.276], [10.433, 2.786, 12.944], [3.915, 3.339, 17.369]]}, "structure_after_r2SCAN": {"cell_angstrom": [10.5, 10.5, 30.0], "elements": "O O Si O O O O Si Si O O Si O O O Si O O Si Si Si O O Si O O O Si O O Si Si O O O O O Si Si O O O Si Si O O Si O O Si O O O O O O O O O Si O Si Si O O O O Si Si O O Si Hf O O O Hf Hf O O O Hf O Hf O Hf Hf O O Hf Hf O O O O Hf O O O O Hf Hf O Hf Hf O O O O O O O O O Hf Hf Hf Hf O O O O O Hf O O Hf O O O O Hf O O O Hf Hf O O O Hf O O O O O O O O O Dy O O O O O Dy Mo O Mo Mo Mo O O O O Mo O O O O O Mo", "tags": "10001011101011000110110111110011001110110101000100010101111001010000100011221212111121222222212221121212211211221112122212211111111212221122122111111111111111111111111111111", "positions_angstrom": [[9.58, 1.145, 11.057], [0.514, 7.755, 7.808], [7.578, 5.099, 5.846], [5.448, 2.96, 7.2], [0.292, 9.572, 10.125], [6.96, 9.418, 5.629], [9.334, 8.49, 11.955], [9.353, 2.588, 11.709], [2.626, 0.563, 9.238], [1.35, 4.02, 5.262], [1.391, 7.524, 11.412], [0.034, 3.964, 6.246], [1.238, 1.389, 9.41], [3.678, 8.078, 10.476], [3.249, 5.728, 5.492], [6.077, 6.374, 8.1], [7.47, 6.648, 5.272], [9.972, 6.129, 9.661], [10.363, 0.593, 9.768], [3.808, 7.034, 6.256], [6.435, 2.516, 11.686], [7.896, 2.716, 12.37], [5.039, 7.69, 5.427], [5.892, 0.043, 13.181], [9.574, 3.688, 10.544], [7.814, 9.692, 10.101], [6.635, 1.694, 10.28], [4.964, 4.944, 10.488], [6.71, 7.757, 7.533], [0.316, 5.029, 7.438], [6.647, 0.211, 9.561], [0.443, 8.844, 11.577], [4.504, 6.445, 7.63], [2.979, 3.756, 7.333], [5.964, 10.357, 14.765], [3.026, 0.11, 10.742], [5.838, 4.045, 11.557], [4.164, 3.02, 8.157], [9.946, 5.218, 10.999], [7.412, 10.111, 12.63], [4.05, 3.232, 5.009], [2.029, 6.233, 9.2], [5.555, 2.891, 5.594], [7.787, 8.899, 11.53], [9.461, 0.794, 8.44], [3.743, 1.508, 8.566], [9.966, 0.881, 6.91], [5.325, 9.904, 9.937], [0.534, 10.145, 6.598], [2.902, 4.169, 5.742], [2.411, 9.718, 8.337], [5.958, 5.956, 9.667], [6.595, 4.036, 5.082], [5.602, 1.58, 12.71], [0.008, 2.388, 6.634], [6.881, 7.639, 11.816], [3.692, 5.701, 11.179], [6.299, 6.879, 16.931], [0.947, 4.856, 14.707], [0.559, 6.25, 8.448], [9.084, 4.483, 5.68], [4.186, 9.507, 10.984], [1.488, 8.949, 7.252], [4.396, 3.829, 9.498], [8.576, 0.774, 6.1], [6.12, 1.372, 5.419], [6.996, 5.216, 7.381], [7.029, 0.372, 6.355], [2.646, 6.843, 10.583], [2.605, 8.134, 6.366], [6.599, 0.377, 7.979], [6.583, 7.89, 5.908], [1.479, 2.11, 19.239], [2.382, 9.228, 21.185], [6.059, 5.692, 24.842], [1.14, 0.444, 23.036], [6.661, 2.037, 18.741], [2.251, 9.19, 23.318], [8.816, 5.529, 15.259], [8.917, 3.942, 22.838], [4.964, 5.038, 17.564], [1.305, 5.52, 19.468], [7.921, 0.392, 19.104], [8.829, 4.086, 20.631], [3.617, 2.194, 24.806], [1.293, 9.333, 19.37], [-0.335, 0.44, 24.423], [3.67, 0.444, 22.842], [8.866, 2.193, 24.797], [2.254, 2.193, 23.327], [7.501, 5.691, 23.314], [8.864, 5.696, 24.793], [6.061, 9.186, 24.842], [2.567, 2.054, 20.996], [0.808, 2.192, 24.85], [4.916, 0.438, 24.427], [3.668, 3.94, 22.843], [9.994, 8.887, 20.132], [8.51, 5.326, 18.016], [6.386, 3.939, 23.035], [3.616, 7.336, 20.744], [4.914, 7.438, 24.42], [2.664, 4.071, 18.819], [4.915, 3.94, 24.428], [7.503, 2.19, 23.32], [0.124, 3.589, 19.722], [2.352, 5.751, 21.193], [1.137, 3.942, 23.037], [7.664, 5.687, 21.164], [4.792, 9.035, 20.508], [8.915, 7.44, 22.831], [6.387, 0.44, 23.033], [5.755, 5.169, 14.665], [7.418, 7.622, 19.233], [6.574, 8.849, 15.878], [-0.338, 3.941, 24.426], [6.423, 9.425, 19.443], [2.251, 5.693, 23.32], [0.807, 5.694, 24.844], [8.919, 0.445, 22.835], [9.83, 1.104, 15.018], [3.665, 7.439, 22.836], [6.06, 2.188, 24.846], [3.746, 0.396, 20.742], [8.201, 2.186, 21.084], [5.017, 2.4, 17.64], [9.071, 0.327, 20.752], [5.905, 9.604, 17.622], [5.06, 6.328, 19.966], [2.18, 7.424, 19.286], [3.046, 6.661, 16.168], [-0.338, 7.441, 24.418], [7.71, 9.26, 21.236], [1.134, 7.442, 23.026], [3.617, 9.189, 24.793], [7.501, 9.19, 23.312], [6.487, 5.804, 18.739], [0.395, 7.83, 14.958], [6.385, 7.44, 23.025], [0.809, 9.188, 24.842], [8.759, 7.423, 20.731], [8.866, 9.192, 24.788], [3.616, 5.694, 24.798], [10.075, 5.943, 20.406], [2.787, 3.404, 13.224], [5.528, 0.936, 19.998], [2.716, 9.24, 15.234], [2.316, 2.224, 17.222], [0.41, 0.71, 20.272], [9.934, 3.312, 16.664], [9.568, 9.494, 14.131], [0.785, 9.72, 12.847], [7.909, 8.079, 14.589], [0.63, 5.868, 17.484], [5.107, 7.649, 15.005], [7.709, 2.025, 16.999], [7.45, 6.299, 13.425], [1.235, 4.043, 13.215], [2.666, 0.306, 19.045], [1.803, 8.051, 15.982], [4.881, 6.071, 15.865], [9.678, 5.023, 16.68], [4.754, 9.603, 12.495], [0.992, 5.011, 11.641], [1.095, 8.902, 17.421], [8.532, 9.883, 16.443], [9.2, 1.049, 16.646], [7.082, 3.846, 19.404], [-0.001, 1.04, 17.85], [3.596, 4.194, 15.712], [9.022, 5.627, 12.205], [10.451, 2.75, 12.909], [3.592, 3.434, 17.268]]}, "notes_on_the_results": {"known_limit": "Where our DFT code holds a lanthanide's 4f shell in the core, it uses pslibrary's PAW files with an added f projector. That projector was set by agreement with VASP, so a repeat in VASP isn't wholly independent. "}, "run_times": ["melt and quench of 2 cells with the learned potential PET-MAD, 64 runs (173 atoms): 3,286 to 8,444 s each on 4 vCPUs (AMD EPYC, Intel Xeon).", "r²SCAN relaxation in our DFT code, 126 runs (173 atoms): 131 to 970 s each on 16 vCPUs (AMD EPYC, Intel Xeon).", "HSE06 single point in our DFT code, 4 runs (173 atoms): 811 to 1,374 s each on 16 vCPUs (AMD EPYC, Intel Xeon)."]}